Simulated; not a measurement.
{"material": "amorphous Sb₁₅Te₈₅", "nominal_atomic_percent": {"Sb": 15.0, "Te": 85.0}, "how_its_cells_were_made": "A learned potential (a NEP) cooled 6 melts of about 100 atoms (starting temperature 1200 K) at 0.7 to 6.3 K/ps, under 0.3 GPa, and another, PET-MAD, annealed them. VASP, in r²SCAN+rVV10 without spin, then relaxed each glass's atoms and volume at 0 K. The melts were cooled under a load, which was chosen to bring six trial glasses near their measured densities. So fast a quench leaves more disorder than a real glass has, and the composition may really crystallise or unmix.", "cell": "Number 2 of 6. One cell's values scatter about the glass's.", "atoms_in_the_cell": {"Sb": 14, "Te": 83}, "structure": {"method": "A learned potential's quench, last relaxed in r²SCAN+rVV10 by our DFT code.", "cubic_cell_side_angstrom": 15.152, "positions_angstrom": {"Sb": [[14.92, 3.61, 1.58], [9.98, 11.02, 12.41], [8.87, 14.93, 12.83], [8.62, 7.18, 13.39], [0.54, 11.17, 5.03], [13.03, 5.75, 13.59], [0.95, 12.0, 14.18], [12.82, 10.97, 6.47], [1.36, 6.43, 11.34], [10.3, 4.28, 0.86], [10.99, 13.79, 9.17], [4.05, 2.9, 9.22], [2.91, 9.77, 5.89], [4.49, 6.87, 8.82]], "Te": [[5.0, 1.1, 14.54], [12.92, 5.86, 1.46], [0.54, 9.06, 10.01], [8.12, 12.89, 3.31], [6.36, 14.57, 1.27], [12.81, 1.99, 9.06], [1.37, 3.65, 4.09], [14.9, 7.17, 4.3], [0.53, 0.26, 14.1], [5.75, 9.25, 1.67], [5.71, 1.15, 5.24], [10.47, 8.0, 4.81], [3.6, 14.4, 5.65], [14.87, 9.42, 2.72], [0.63, 12.92, 7.49], [2.23, 5.1, 8.61], [7.45, 9.91, 13.26], [11.69, 1.77, 0.26], [4.19, 3.15, 6.35], [7.92, 5.66, 6.76], [6.67, 9.18, 4.41], [0.64, 7.48, 14.06], [12.97, 8.05, 10.24], [10.3, 4.59, 7.77], [11.4, 0.66, 11.99], [3.63, 11.02, 2.45], [10.07, 10.77, 5.55], [2.02, 5.22, 15.13], [3.0, 10.03, 14.43], [3.71, 6.35, 2.61], [8.18, 1.38, 2.21], [5.62, 12.85, 12.2], [0.15, 1.58, 10.76], [4.0, 14.51, 10.49], [10.22, 12.66, 14.69], [9.84, 7.28, 10.56], [13.82, 5.42, 10.58], [6.49, 5.04, 9.69], [5.12, 6.84, 4.95], [14.48, 13.2, 10.32], [9.69, 1.91, 7.97], [7.55, 1.91, 11.11], [7.84, 2.91, 15.05], [13.98, 2.93, 13.77], [10.43, 4.57, 13.05], [6.86, 9.13, 7.56], [10.27, 0.71, 5.4], [1.88, 1.03, 8.65], [12.82, 7.62, 6.22], [4.11, 8.16, 11.31], [13.07, 1.61, 2.76], [5.93, 4.98, 1.13], [13.87, 3.42, 7.0], [12.79, 13.15, 12.7], [15.14, 1.57, 5.27], [4.3, 12.62, 14.57], [5.85, 11.61, 8.23], [1.42, 1.03, 1.35], [0.75, 8.14, 7.3], [10.66, 13.95, 2.83], [7.97, 11.13, 0.77], [14.18, 12.73, 1.54], [8.45, 6.9, 1.38], [13.26, 13.84, 6.61], [3.19, 10.85, 8.51], [9.18, 13.58, 6.99], [1.54, 3.59, 12.59], [10.48, 3.45, 4.03], [4.9, 11.94, 4.9], [8.63, 13.07, 10.68], [1.76, 12.48, 11.42], [5.15, 6.7, 13.61], [7.76, 3.91, 4.5], [12.13, 11.07, 9.34], [13.94, 10.46, 13.41], [11.13, 8.51, 13.88], [9.5, 9.59, 9.03], [6.24, 0.53, 9.11], [10.82, 8.48, 1.52], [3.89, 2.78, 1.27], [12.21, 11.57, 3.16], [5.67, 4.19, 12.34], [1.06, 13.48, 3.37]]}}, "density": {"method": "The volume that VASP's r²SCAN+rVV10 gave after the learned potential's quench.", "known_error": "It was about 4% under the measured density in 32 chalcogenide glasses and films.", "g_per_cm3": 5.87}, "thermal_conductivity": {"method": "Calculated by the harmonic theory of Allen and Feldman, in r²SCAN+rVV10 without spin, by our plane-wave PAW DFT code. That relaxed the cell's atoms again at its volume, to 0.003 eV/Å, and found its force constants by perturbation theory, at 300 eV and Γ. They were interpolated to 4×4×4 wavevectors. The long-ranged forces of the Born charges are left out in this cell, where the filled and empty levels at that k-point, which may be a defect's, lie within 0.5 eV, and the levels there are smeared by 0.05 eV. A mode's diffusivity sums its couplings to the others by the heat flux, and we gave that sum's delta function a Gaussian's standard deviation of 0.26 meV, which is four spacings of the lower half of the modes. The modes have Bose–Einstein statistics, and the structure is frozen at every temperature. Anharmonicity, the long free paths of sound waves, any electrons' heat and a film's interfaces are left out.", "known_error": "It usually reads low, and it failed its check on changes. For about 35 chalcogenide glasses and films at room temperature, it gave a median of about 0.75 of the measured value, and 0.6 to 1.15 for eight in ten. Most bulk selenides read about 0.7, as did Ge₂Sb₂Te₅, the best-measured film, while one laboratory's films and two Te-rich glasses mostly read high. It followed the changes among bulk Ge–Ga–Se glasses, but among like tellurides it did worse than assuming none. Other temperatures are unchecked, and many such glasses soften or crystallise below 600 K.", "cautions": ["Some of these results are doubtful; see the notes after them."], "at_300_k_w_per_m_k": 0.147, "along_x_y_and_z_at_300_k_w_per_m_k": [0.157, 0.137, 0.149], "by_temperature_w_per_m_k": {"100 K": 0.139, "150 K": 0.144, "200 K": 0.146, "250 K": 0.147, "300 K": 0.147, "400 K": 0.148, "500 K": 0.148, "600 K": 0.148}, "notes_on_the_results": {"cautions": ["In this cell, some interpolated modes away from Γ are imaginary, and are left out."]}}, "notes_on_the_results": {"remarks": ["3 of the 6 melts showed Bragg peaks at first, and ended amorphous only when cooled again, faster."]}, "run_times": ["r²SCAN+rVV10 relaxation, perturbation theory and Allen–Feldman sums in our DFT code (97 atoms): 2,849 s on 16 vCPUs (AMD EPYC)."]}